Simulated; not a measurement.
{"series": "Loss of CO from MCp(CO)(PMe3) as a neutral molecule, in the gas", "what_changes": "the central atom, M", "about": "These values are gathered from the members' own records, and the series may have further members that aren't given here. A pair of members is compared in the methods that have both. The methods disagree on it if two put it in opposite orders, each by more than any stated margin, and it's otherwise too close to tell if one is within that margin. Signs are counted likewise. A percentage is null where the mean size is within the margin. Agreement between methods doesn't show that they're right.", "quantities": [{"quantity": "the reaction's enthalpy at 298 K, in kJ/mol", "methods_and_checks": ["Single points, in Gaussian bases, on PBE0-D3(BJ) structures, with shared vibrational and spin–orbit terms. CCSD(T) is in a triple-zeta basis, with MP2's correction to quadruple zeta. A member may never have been made. The check that follows covers only the members that are marked as within it. On 25 measured binding enthalpies of neutral ligands (mostly CO on transition metals, and amines and ethers on group 13), ωB97M-V is off by a mean of 13 kJ/mol (12%), and misses the marks that were set beforehand."], "members": [{"member": "RhCp(CO)(PMe3)", "note": "ωB97M-V's reaction energy is 26 kJ/mol below CCSD(T)'s 267 (both electronic), so the main value is unsure. In ωB97M-V the broken-symmetry singlet (a mixture of spins, with ⟨S²⟩ = 0.46 in ωB97M-V) of RhCp(PMe3) is only 9 kJ/mol higher, which is too little to be sure of its spin.", "ωB97M-V": 231.3, "PBE0-D3(BJ)": 259.8, "r²SCAN-D4": 276.6, "ωB97M(2)": 269.9, "CCSD(T)": 257.0}, {"member": "IrCp(CO)(PMe3)", "ωB97M-V": 287.5, "PBE0-D3(BJ)": 318.3, "r²SCAN-D4": 322.7, "ωB97M(2)": 315.4, "CCSD(T)": 301.7}], "agreement": {"margin": 4.0, "all methods": {"on_each_member's_sign": {"agree": 2, "disagree": 0}, "on_each_pair's_order": {"agree": 1, "disagree": 0}}, "PBE0-D3(BJ) against ωB97M-V": {"on_each_member's_sign": {"agree": 2, "disagree": 0}, "on_each_pair's_order": {"agree": 1, "disagree": 0}, "mean_difference": 29.7, "mean_absolute_difference_as_percent_of_the_mean_size": 11.4, "mean_absolute_difference_in_changes_between_members_as_percent_of_their_mean_size": 4.1}, "r²SCAN-D4 against ωB97M-V": {"on_each_member's_sign": {"agree": 2, "disagree": 0}, "on_each_pair's_order": {"agree": 1, "disagree": 0}, "mean_difference": 40.2, "mean_absolute_difference_as_percent_of_the_mean_size": 15.5, "mean_absolute_difference_in_changes_between_members_as_percent_of_their_mean_size": 18.0}, "ωB97M(2) against ωB97M-V": {"on_each_member's_sign": {"agree": 2, "disagree": 0}, "on_each_pair's_order": {"agree": 1, "disagree": 0}, "mean_difference": 33.2, "mean_absolute_difference_as_percent_of_the_mean_size": 12.8, "mean_absolute_difference_in_changes_between_members_as_percent_of_their_mean_size": 19.0}, "CCSD(T) against ωB97M-V": {"on_each_member's_sign": {"agree": 2, "disagree": 0}, "on_each_pair's_order": {"agree": 1, "disagree": 0}, "mean_difference": 19.9, "mean_absolute_difference_as_percent_of_the_mean_size": 7.7, "mean_absolute_difference_in_changes_between_members_as_percent_of_their_mean_size": 20.5}}}, {"quantity": "the length of the bond that breaks, in Å", "methods_and_checks": ["Relaxed in PBE0-D3(BJ), in the DFT code. On 33 measured gas-phase bond lengths, PBE0-D3(BJ) is off by a mean of 0.009 Å (0.5%), and passes the marks that were set beforehand."], "members": [{"member": "RhCp(CO)(PMe3)", "PBE0-D3(BJ)": 1.81}, {"member": "IrCp(CO)(PMe3)", "PBE0-D3(BJ)": 1.814}]}]}